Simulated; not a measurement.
{"material": "amorphous Si₁₈Se₈₂", "family": "selector and phase-change alloys", "design": {"base": "Se", "second": "Si", "second_percent": 18, "third": null, "third_percent": 0, "fourth": null, "fourth_percent": 0}, "nominal_atomic_percent": {"Se": 82.0, "Si": 18.0}, "method": "One cell of this glass, which learned potentials quenched from the melt and DFT then relaxed. One cell's values scatter about the glass's. The melts were cooled under a load, which was chosen to bring six trial glasses near their measured densities. So fast a quench leaves more disorder than a real glass has, and the composition may really crystallise or unmix. VASP then calculated the cells in r²SCAN+rVV10 at one k-point, without spin. A cell counts as relaxed if no force is over 0.15 eV/Å. A learned potential proposes how the ions follow a strain or a field, and directions in which it slides are pinned. That can leave one cell's modulus a fifth too high. The moduli are Voigt's averages, an upper bound. Neighbours are counted within 0.4 Å of the sum of their covalent radii but not across four-membered rings, and their means are over the atoms. The mean bond length averages each kind of bond's median. The formation energy is from the elements' crystals and molecules, whose runs had their own cutoff and k-meshes, with no correction. The electrons' responses are plain r²SCAN's. The spectrum is of independent electrons on a finer mesh, with the empty bands raised by HSE06's shift. Tauc's line is fitted where α is 100,000 to 400,000 per cm. The index is at 1550 nm, from that spectrum alone. The index leaves out the defects' absorption, below the Tauc gap or under 0.25 eV in r²SCAN. A nearly gapless cell's index can be a fifth from the others'.", "check_against_measurements": {"summary": "Against measurements on chalcogenide films and glasses, this method's mean error, and its root-mean-square error in a change, were: density 3% low and 4% (32 cases, and 1 with no value); Young's modulus 14% low and 20% (32 cases); index 7% high and 11% (18 cases); dielectric constant κ 4% high and 24% (8 cases, and 2 with no value); Tauc gap 22% low and 29% (27 cases). Over amorphous materials of all sorts, they were 1% high and 2% for 50 bond lengths, and 1% high and 13% for 53 coordination numbers. Between like materials the Tauc gap did no better than predicting no change. There were too few cases to judge dielectric constant κ. No formation energy or thermal conductivity was compared.", "properties": {"density": {"bar": "met", "least_change_taken_as_resolved": "10%"}, "Young's modulus": {"bar": "missed, with an error in a change of 20%, against a bar of 13% and 44% for predicting no change", "least_change_taken_as_resolved": "22%"}, "refractive index": {"bar": "missed, with an error in a change of 11%, against a bar of 3.5% and 22% for predicting no change", "least_change_taken_as_resolved": "13%"}, "mean bond length": {"bar": "missed, with an error in a change of 2.7% among films, against a bar of 2% and 22% for predicting no change", "least_change_taken_as_resolved": "4%"}, "mean coordination number": {"bar": "missed, with an error in a change of 13% (15% among films), against a bar of 10% and 69% for predicting no change", "least_change_taken_as_resolved": "17%"}}, "failed": {"Tauc gap, between like materials": "an error in a change of 29%, against a bar of 9% and 24% for predicting no change"}}, "atoms_in_the_cell": {"Se": 82, "Si": 18}, "density_g_per_cm3": 3.759, "youngs_modulus_gpa": 11.477, "mean_coordination": 2.36, "mean_bond_length_angstrom": 2.319, "formation_energy_ev_per_atom": -0.178, "static_dielectric_constant": 7.199, "refractive_index": 2.338, "tauc_gap_ev": 1.926, "bulk_modulus_gpa": 10.881, "shear_modulus_gpa": 4.333, "electronic_dielectric_constant": 5.582, "hse06_gap_between_levels_at_gamma_ev": 1.985, "failures": [], "structure_from_the_learned_potential": {"cubic_cell_side_angstrom": 14.744, "positions_angstrom": {"Se": [[14.339, 7.406, 9.768], [12.81, 3.991, 9.682], [2.586, 6.543, 2.932], [0.569, 13.196, 8.307], [4.998, 3.021, 8.171], [1.86, 11.454, 11.908], [3.182, 8.035, 13.811], [7.606, 0.886, 8.053], [6.1, 2.337, 11.649], [1.031, 1.817, 10.011], [9.908, 3.832, 7.906], [3.728, 13.971, 9.964], [8.999, 7.766, 12.46], [4.576, 13.522, 13.709], [14.631, 9.687, 9.165], [10.529, 9.986, 4.844], [12.486, 6.383, 4.472], [10.177, 6.084, 4.141], [3.602, 4.474, 2.373], [2.769, 8.62, 11.533], [4.591, 7.871, 10.242], [9.754, 9.581, 1.096], [6.821, 5.046, 13.878], [0.054, 9.596, 0.41], [8.394, 12.439, 13.59], [12.582, 11.606, 2.549], [3.884, 1.888, 12.219], [2.012, 13.91, 1.926], [2.716, 0.628, 6.312], [9.352, 10.862, 9.972], [4.023, 0.118, 2.688], [12.755, 6.086, 12.888], [3.886, 2.677, 6.104], [13.084, 7.976, 2.802], [14.066, 4.015, 2.448], [0.594, 2.408, 1.137], [9.15, 13.916, 8.001], [3.337, 12.033, 5.221], [6.861, 9.175, 7.532], [12.922, 10.2, 7.689], [0.792, 13.61, 12.19], [8.775, 7.195, 10.223], [9.779, 3.924, 12.156], [6.743, 10.598, 4.359], [12.988, 2.258, 12.688], [11.247, 2.681, 0.803], [5.79, 11.26, 7.955], [12.329, 0.191, 9.749], [13.492, 0.419, 3.09], [11.174, 2.491, 4.632], [7.287, 3.854, 2.777], [6.222, 14.092, 5.424], [1.331, 3.593, 13.98], [12.268, 13.65, 6.212], [3.496, 6.434, 8.744], [8.81, 12.609, 2.58], [8.805, 13.087, 10.224], [2.662, 8.426, 5.939], [9.768, 6.03, 0.75], [12.248, 9.591, 12.223], [7.734, 1.374, 0.253], [5.174, 5.543, 5.461], [9.866, 0.72, 0.805], [6.352, 7.167, 2.199], [3.656, 3.469, 14.031], [11.074, 7.106, 9.449], [1.407, 10.225, 2.25], [14.276, 10.219, 5.627], [8.653, 2.558, 9.36], [14.111, 1.808, 6.785], [6.121, 10.516, 0.625], [1.496, 5.162, 6.328], [5.625, 11.067, 11.498], [3.611, 4.249, 9.626], [1.019, 7.554, 14.471], [9.252, 6.959, 6.127], [0.454, 7.383, 6.078], [2.748, 11.801, 1.162], [5.854, 8.715, 5.475], [8.114, 5.151, 7.01], [11.703, 10.905, 10.34], [7.52, 0.788, 12.633]], "Si": [[12.048, 4.174, 11.841], [7.599, 5.524, 1.217], [8.964, 5.673, 13.379], [12.733, 0.903, 5.197], [8.263, 11.257, 0.793], [12.681, 9.862, 4.043], [3.027, 6.33, 5.157], [12.429, 2.419, 2.718], [6.169, 11.899, 13.547], [12.508, 7.579, 11.142], [5.564, 11.943, 5.764], [1.438, 14.302, 10.128], [10.399, 10.984, 2.785], [13.554, 14.601, 7.85], [3.998, 14.183, 4.873], [13.535, 1.966, 10.492], [3.88, 12.521, 11.754], [5.569, 5.28, 3.22]]}}, "structure_relaxed_by_dft": {"cubic_cell_side_angstrom": 14.556, "positions_angstrom": {"Se": [[14.189, 7.547, 9.876], [12.808, 3.937, 9.776], [2.605, 6.095, 2.862], [0.587, 13.056, 8.135], [4.524, 2.519, 8.041], [2.159, 10.878, 11.602], [3.182, 7.412, 14.22], [7.545, 0.954, 7.76], [5.873, 2.337, 11.557], [1.032, 1.571, 10.403], [9.948, 3.722, 7.957], [3.714, 13.753, 9.76], [8.501, 7.658, 11.999], [4.721, 13.177, 13.337], [14.401, 9.833, 9.247], [10.463, 10.058, 4.82], [12.499, 6.535, 4.503], [10.202, 6.156, 3.984], [3.801, 4.093, 2.472], [4.134, 8.194, 12.175], [5.168, 6.576, 10.829], [10.009, 9.628, 1.039], [6.617, 4.933, 13.872], [0.053, 9.509, 0.165], [8.553, 12.266, 13.182], [12.579, 11.765, 2.638], [3.919, 1.902, 12.823], [2.119, 13.771, 1.433], [2.256, 0.71, 5.599], [9.101, 10.469, 9.188], [4.133, 0.069, 2.303], [12.375, 6.146, 12.859], [3.662, 2.604, 5.812], [13.081, 8.103, 2.822], [13.968, 4.41, 2.463], [0.716, 2.866, 1.153], [8.992, 13.722, 7.521], [3.023, 11.848, 4.681], [6.113, 8.975, 7.698], [12.686, 10.236, 7.721], [0.875, 12.834, 12.017], [8.601, 6.821, 9.829], [9.534, 3.888, 12.064], [6.7, 10.542, 4.602], [12.613, 2.202, 12.758], [11.036, 3.068, 0.976], [4.58, 10.771, 7.717], [12.122, 0.124, 9.76], [13.517, 0.82, 3.143], [11.162, 2.807, 4.748], [7.493, 3.912, 2.948], [5.805, 13.888, 5.5], [1.022, 3.76, 13.518], [12.166, 13.659, 6.096], [3.744, 6.101, 9.009], [8.717, 12.566, 2.431], [7.958, 12.47, 9.307], [2.642, 8.297, 5.763], [9.562, 6.265, 0.623], [11.64, 9.571, 12.085], [7.677, 1.35, 0.267], [5.119, 5.435, 5.612], [9.857, 0.954, 0.842], [6.15, 7.089, 2.317], [3.281, 4.187, 13.339], [10.963, 7.039, 9.251], [1.386, 10.099, 2.015], [14.163, 10.241, 5.747], [8.562, 2.451, 9.297], [13.958, 1.962, 6.98], [6.346, 10.192, 0.364], [1.431, 5.099, 6.391], [5.837, 10.815, 11.037], [3.148, 3.856, 9.38], [0.86, 7.333, 14.146], [9.232, 6.871, 6.003], [0.435, 7.352, 6.157], [2.806, 11.582, 0.861], [5.925, 8.447, 5.419], [8.205, 4.999, 6.883], [11.244, 10.917, 10.18], [7.43, 0.852, 12.458]], "Si": [[11.806, 4.158, 11.837], [7.517, 5.553, 1.313], [8.66, 5.691, 13.161], [12.675, 1.166, 5.241], [8.402, 11.157, 0.629], [12.638, 9.974, 4.083], [2.972, 6.149, 5.128], [12.363, 2.774, 2.792], [6.371, 11.602, 13.125], [12.215, 7.593, 11.056], [5.083, 11.722, 5.668], [1.442, 13.9, 10.075], [10.407, 11.076, 2.759], [13.372, 14.485, 7.847], [3.762, 14.002, 4.474], [13.324, 1.858, 10.612], [4.027, 12.184, 11.397], [5.613, 5.127, 3.38]]}}, "run_times": ["melt and quench on a learned NEP in LAMMPS, and an anneal on PET-MAD-S 1.6, 6 runs (100 atoms): 1,277 to 1,557 s each on 4 vCPUs (AMD EPYC).", "r²SCAN+rVV10 relaxation in VASP, 6 runs (100 atoms): 349 to 2,052 s each on 16 vCPUs (AMD EPYC, Intel Xeon).", "r²SCAN response to a field in VASP, 4 runs (100 atoms): 1,764 to 2,691 s each on 16 vCPUs (AMD EPYC).", "r²SCAN+rVV10 force constants in VASP, 4 runs (100 atoms): 453 to 667 s each on 16 vCPUs (AMD EPYC, Intel Xeon).", "r²SCAN+rVV10 elastic constants in VASP, 6 runs (100 atoms): 716 to 1,520 s each on 16 vCPUs (AMD EPYC).", "HSE06 levels in VASP, 4 runs (100 atoms): 195 to 295 s each on 16 vCPUs (AMD EPYC).", "r²SCAN optical spectrum in VASP, 4 runs (100 atoms): 417 to 703 s each on 16 vCPUs (AMD EPYC)."]}